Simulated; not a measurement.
{"formula": "BaMgHgCl6", "space_group": "P312", "property": "relaxed structure and formation energy", "method": {"name": "r²SCAN+rVV10", "program": "dft"}, "notes": ["A learned potential took the relaxation's first steps, and DFT finished it. No distortion of lower symmetry was looked for, except any that an order of spins or orbitals brings, so the crystal may be unstable against one.", "The values with spin–orbit coupling rest on a further run, with no atom moved. All the others leave it out.", "The hull is built from a list of measured and predicted phases of these elements, in the same method. Most of those were relaxed by a learned potential and then loosely by DFT, which in a few left the potential's cell as it was.", "The formation energy is relative to bcc Ba, hcp Mg, solid Hg and Cl₂ molecules.", "Our list of phases has no other structure of this formula, so none was compared.", "The gap of a halide in r²SCAN+rVV10 is typically 25 to 35% too narrow, by our tests."], "structure": {"cell": {"a": 6.713, "c": 6.542}, "sites": [["Ba", "1a", 0, 0, 0], ["Mg", "1d", "1/3", "2/3", 0.5], ["Hg", "1f", "2/3", "1/3", 0.5], ["Cl", "6l", 0.0183, 0.3785, 0.7248]], "relaxed_in": "r²SCAN+rVV10", "before_relaxation": {"source": "a calculated one from the Alexandria database", "space_group": "P312", "cell": {"a": 6.819, "c": 6.673}, "sites": [["Ba", "1a", 0, 0, 0], ["Mg", "1d", "1/3", "2/3", 0.5], ["Hg", "1f", "2/3", "1/3", 0.5], ["Cl", "6l", 0.0196, 0.3781, 0.7221]]}}, "values": {"formation_energy_eV_per_atom": -1.976, "energy_above_hull_meV_per_atom": 59, "cohesive_energy_eV_per_atom": 3.38, "band_gap_eV": 3.37, "gap_is_direct": false, "least_direct_gap_eV": 3.46, "density_g_per_cm3": 3.74, "volume_Å3_per_atom": 28.37, "magnetic_order": "none", "formation_energy_with_spin_orbit_eV_per_atom": -1.972, "band_gap_with_spin_orbit_eV": 3.33, "least_direct_gap_with_spin_orbit_eV": 3.43, "dimensions_of_bonding": 3, "is_polar": false, "nearest_neighbours_Å": {"Mg–Cl": 2.51, "Hg–Cl": 2.67, "Ba–Cl": 3.07}, "neighbours": {"Ba": "6 Cl at 3.07 Å [BaCl₆ octahedron]", "Mg": "6 Cl at 2.51 Å [MgCl₆ octahedron, angles 86 to 96°]", "Hg": "6 Cl at 2.67 Å [HgCl₆ octahedron, angles 80 to 96°]", "Cl": "1 Mg at 2.51 Å, 1 Hg at 2.67 Å and 1 Ba at 3.07 Å"}, "shortest_distances_of_other_pairs_Å": {"Mg–Hg": 3.88}, "lowest_mixture_of_other_formulas": [{"formula": "BaCl2", "space_group": "Pnma", "share_of_atoms": 0.333, "formation_energy_eV_per_atom": -3.03, "structure_is_from": "the Materials Project"}, {"formula": "HgCl2", "space_group": "Pnma", "share_of_atoms": 0.333, "formation_energy_eV_per_atom": -0.845, "structure_is_from": "the Materials Project"}, {"formula": "MgCl2", "space_group": "R-3m", "share_of_atoms": 0.333, "formation_energy_eV_per_atom": -2.229, "structure_is_from": "the Materials Project"}], "energy_above_that_mixture_meV_per_atom": 59}, "notes_on_the_results": {"notes": ["Through its 6 Cl, Ba shares corners with 6 Mg and 6 Hg. Through its 6 Cl, Mg shares edges with 3 Hg, and corners with 6 Ba. Through its 6 Cl, Hg shares edges with 3 Mg, and corners with 6 Ba.", "No moments survive from a start with parallel spins.", "The band gap is indirect, from a point near k = (0.33, 0.33, 0.14) to Γ. The least direct gap lies at a point near k = (0, 0, 0.03). Here k is in the reciprocal axes of the conventional cell."], "on_the_method": {"known_error": "On compounds with a large volume per atom in our tests, it missed measured formation enthalpies by 0.06 eV per atom and volumes by 1.7% on average. Its competing phases and elements may have used any of our builds. Put on one zero, their energies agreed within 0.13 meV per atom in nine of ten, but about one magnetic run in fifty ended in another state."}}, "run_times": {"relaxation_and_ground_state": ["The learned potential PET-MAD, first guess at the structure, which DFT may not use (9 atoms): 10 s on 4 vCPUs (AMD EPYC).", "r²SCAN+rVV10 single point, 3 runs (9 atoms): from 11 s (3×3×3 k-mesh) to 20 s (4×4×4 k-mesh, spin-polarised) on 4 vCPUs (Intel Xeon), summing to 48 s.", "r²SCAN+rVV10 relaxation (9 atoms, 4×4×4 k-mesh, 5 steps): 20 s on 4 vCPUs (Intel Xeon).", "r²SCAN+rVV10 single point with band energies, 3 runs (9 atoms, 4×4×4 k-mesh): from 16 s (bands at 6 k-points) to 29 s (bands at 49 k-points) on 4 vCPUs (Intel Xeon), summing to 63 s.", "r²SCAN+rVV10+SOC single point with band energies (9 atoms, 3×3×3 k-mesh, bands at 12 k-points): 8 s on 16 vCPUs (Intel Xeon).", "Together these used 12 vCPU-minutes."]}}